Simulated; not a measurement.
{"formula": "Sr2Pd4Sn3Bi", "space_group": "P-4m2", "property": "electric field gradients and quadrupole couplings", "method": {"name": "r²SCAN", "program": "our DFT code", "known_error": "In our tests on 74 crystals, 83 quadrupole couplings of various elements lay typically 10% from the measured ones, and within 25% four times in five, though small ones can be far off."}, "notes": ["The gradients are for atoms at rest. Vzz is the tensor's principal value of largest size. A coupling is the size of eQVzz/h, for the isotope's tabulated quadrupole moment Q (Stone, IAEA, INDC(NDS)-0833, 2021, and for Bi arXiv:2503.19488). A site's number counts its element's sites in the structure's order. The gradients are calculated with harder PAW data than usual, which can change the gradients at elements other than Bi by about a tenth.", "Spin–orbit coupling is left out, which can move the gradients at and beside Sn and Bi. In our tests it moved some heavy elements' by next to nothing, and Bi's in Bi₂Se₃ by over half."], "caution": "Some of these results are doubtful; see the notes after them.", "structure": {"cell": {"a": 4.738, "c": 10.67}, "sites": [["Sr", "2g", 0, 0.5, 0.2417], ["Pd", "1a", 0, 0, 0], ["Pd", "1b", 0.5, 0.5, 0], ["Pd", "2g", 0, 0.5, 0.6367], ["Sn", "1c", 0.5, 0.5, 0.5], ["Sn", "2g", 0, 0.5, 0.8848], ["Bi", "1d", 0, 0, 0.5]], "relaxed_in": "r²SCAN", "starting_structure": "a calculated one from the Alexandria database"}, "values": {"sites": {"Sr": {"Vzz_1e21_V_per_m2": -0.91, "asymmetry": 0.56, "isotope": "87Sr", "quadrupole_coupling_size_MHz": 6.7, "highest_NQR_line_MHz": 1.09}, "Pd1": {"Vzz_1e21_V_per_m2": 4.59, "asymmetry": 0.0, "isotope": "105Pd", "quadrupole_coupling_size_MHz": 73.3, "highest_NQR_line_MHz": 22.0}, "Pd2": {"Vzz_1e21_V_per_m2": 5.1, "asymmetry": 0.0, "isotope": "105Pd", "quadrupole_coupling_size_MHz": 81.4, "highest_NQR_line_MHz": 24.4}, "Pd3": {"Vzz_1e21_V_per_m2": -1.65, "asymmetry": 0.82, "isotope": "105Pd", "quadrupole_coupling_size_MHz": 26.3, "highest_NQR_line_MHz": 7.16}, "Sn1": {"Vzz_1e21_V_per_m2": -16.6, "asymmetry": 0.0}, "Sn2": {"Vzz_1e21_V_per_m2": -2.27, "asymmetry": 0.25}, "Bi": {"Vzz_1e21_V_per_m2": -44.0, "asymmetry": 0.0, "Vzz_axis": "along c", "isotope": "209Bi", "quadrupole_coupling_size_MHz": 449, "highest_NQR_line_MHz": 74.8}}}, "ground_state": {"method": "r²SCAN", "program": "our DFT code", "energy_above_hull_meV_per_atom": 26, "magnetic_order": "none"}, "notes_on_the_results": {"notes": ["By Löwdin's projections, Bi's p orbital along the axis of Vzz holds 1.25 electrons, and the two across it 1.02 each on average. These counts move charge from anions to cations, so they compare only between sites with like neighbours, and to about 0.03 electron. In our tests such counts followed large changes of a gradient, but not always those of about 10%.", "The gradient at Pd1, Pd2 and Pd3 is what is left of large parts that cancel. In our repeats of gradients over 0.3 × 10²¹ V/m² that passed our other checks, our DFT code's and VASP's sizes differed by over a quarter at 3 of 36 sites of Pd and 12 of 55 of Pt.", "At Sr, Pd1, Pd2, Pd3, Sn1 and Sn2, a coarser mesh of k-points may change the gradient by up to a quarter, or by 0.04 × 10²¹ V/m² where it is small.", "Where the asymmetry is near 1, Vzz's sign and axis say little."]}, "run_times": {"this_property": ["Our DFT code, r²SCAN single point with electric field gradients (10 atoms, 1,620 k-points, 800 eV cutoff): 80 s on 16 vCPUs (AMD EPYC).", "Our DFT code, r²SCAN single point with electric field gradients (10 atoms, 768 k-points, 800 eV cutoff): 2.8 min on 4 vCPUs (AMD EPYC).", "Our DFT code, r²SCAN single point (10 atoms, 384 k-points): 60 s on 4 vCPUs (AMD EPYC).", "Together these used 37 vCPU-minutes."]}}